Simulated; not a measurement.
{"film": "amorphous Ga₂O₃", "defect": "one added F", "method": "Plane-wave PAW DFT in our DFT code, at the one k-point (¼, ¼, ¼) and at the film's own fixed lattice. r²SCAN found the structures, with the middle of a smooth cutoff at 330 eV in the searches and then at 540 eV. HSE06, DD-PBE0 and HISS are single points at those structures, at 510 eV. DD-PBE0 has 1/ε∞ = 0.307 of exact exchange, by the film's calculated ε∞, and HISS is a double range-separated hybrid. An even number of electrons was relaxed without spin, and then tested for a lower magnetic state in r²SCAN, but not in the hybrids. \"HSE06, relaxed\" is no single point, but has each structure converged again in HSE06. At each charge DFT relaxed starting structures about the site. Where a first round of those gave a form of the wanted sort, with an even number of electrons, a learned potential proposed more. The lowest form of that sort was taken, which needn't be the lowest in the cell. Where hops were searched, it then settled, step by step, into any lower minimum that it reaches with its charge kept, either over less than 0.2 eV or, if that minimum is no hop away, by a way no higher than its lowest hop. The film wasn't annealed about it. Only the ion F⁻ was searched, between the film's atoms or in the place of an O that it pushes out. The first starts lay within about 3.5 Å of the chosen O, and were followed wherever they relaxed to. A formation energy has the Fermi level at the same method's conduction edge, counts F from ½F₂ at rest, and has Kumagai and Oba's correction for a charge's images. A site that has no such form, as one that traps nothing, has no value. Two sites that lead to one form count once. Each quantity is over the sites that have it in all the methods shown, if there are at least four, and a method that lacks over a fifth of its sites isn't shown. Any groups are by the metals about the defect's anion, or for a level or a filling about the O that was taken out.", "film's_making": "The film is modelled by 8 cubic, periodic and stoichiometric cells of 180 atoms, with no surface and no hydrogen of their own. A learned potential cooled each from a melt, at 10 K/ps from 1,900 to 700 K, at no pressure. r²SCAN relaxed the cells to zero pressure, though a cube keeps a shear stress of about 1 GPa, and aged them: it put a vacancy (neutral, and +2) or a proton at each O, or a hydride beside each metal atom, relaxed, undid that and relaxed again, and kept any form that was over 0.04 eV lower with no O–O or metal–metal bond. A wider search can still find lower ones. A sputtered or ALD film isn't made so, and its structure may differ.", "known_errors": {"levels": "At 30 sites of ten such defects in three compositions, r²SCAN's search was repeated with up to twice the starts and other random shakes. Of their 55 forms, 51 kept their energy within 0.05 eV. The other four differed by 0.3 to 0.5 eV (20 to 35% of r²SCAN's mean gap), two each way, so a search can miss a lower form. In cells four times as large, relaxed again in r²SCAN at the lower cutoff and with no new search, 55 formation energies moved by 0.13 eV, and 39 levels by 0.12 (root mean squares; both about 9% of that gap). Those of charged added O, of two holes and of two trapped electrons moved by up to 0.5. At the same structures, 16 r²SCAN levels differed in VASP by 0.04 eV, and 47 formation energies by 0.08 (root mean squares; 3 and 6% of that gap)."}, "lab_check": {"levels": "No energy or level of this defect in an amorphous film was compared with a measurement, so those and their trends with composition are unchecked. In crystals, the enthalpies of making ZnF₂ and GaF₃ from their metals' oxides and F₂, with O₂ given off, were compared with measured ones, at 298 K and with r²SCAN's harmonic modes. HSE06's were 2.5% off (0.05 eV for each F; a root mean square), within our bar of 0.2 eV, r²SCAN's and DD-PBE0's 3%, and HISS's 6%. HSE06's gap of amorphous InGaZnO₄ is 21% under measured ones, and DD-PBE0's and HISS's are 8 to 9% over."}, "density_g/cm³": 5.26, "sites": "16 in 8 cells, each an O that was chosen at random, apart from its cell's others", "of_which_had_their_hops_searched,_and_so_could_settle_lower": 16, "mean_gap_eV": {"r²SCAN": 2.41, "HSE06": 3.57, "DD-PBE0": 4.87, "HISS": 4.62, "HSE06, relaxed": 3.6}, "the formation energy at charge −1, in eV": {"sites": 16, "mean": {"r²SCAN": -3.69, "HSE06": -3.7, "DD-PBE0": -4.31, "HISS": -4.33, "HSE06, relaxed": -3.72}, "standard_deviation": {"r²SCAN": 0.26, "HSE06": 0.28, "DD-PBE0": 0.28, "HISS": 0.3, "HSE06, relaxed": 0.28}, "least": {"r²SCAN": -4.1, "HSE06": -4.12, "DD-PBE0": -4.74, "HISS": -4.8, "HSE06, relaxed": -4.13}, "most": {"r²SCAN": -3.3, "HSE06": -3.32, "DD-PBE0": -3.9, "HISS": -3.87, "HSE06, relaxed": -3.33}}}